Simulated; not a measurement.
{"formula": "NaCrSi2O6", "space_group": "C2/c", "property": "a first look at the mean thermal expansion and, from orthorhombic up, each axis's", "method": {"name": "quasi-harmonic phonons in a learned potential, starting from the crystal as relaxed in r²SCAN+U (U = 1 eV on Cr)", "program": "the learned potential PET-OMat", "settings": {"potential": "PET-OMat"}, "run_in": "PET-OMat", "by_quantity": ["bulk modulus: PET-OMat, Reuss's bound at 300 K, on a structure that the potential relaxed and DFT didn't", "Grüneisen parameter: PET-OMat, quasi-harmonic to first order, on a structure that the potential relaxed and DFT didn't, at 300 K", "heat capacity: PET-OMat, quasi-harmonic to first order, at constant pressure, on a structure that the potential relaxed and DFT didn't, at 300 K", "linear thermal expansion: PET-OMat, quasi-harmonic to first order, on a structure that the potential relaxed and DFT didn't, at 300 K; a mean over directions", "mean linear thermal expansion: PET-OMat, quasi-harmonic to first order, on a structure that the potential relaxed and DFT didn't; a mean over directions"], "in_general": "The potential, not DFT, relaxes the crystal, whose phonons are calculated with it pulled and pushed. Grüneisen's relation gives the expansion, at the volume of 0 K. A potential's phonons can change erratically with strain. Which axis expands most is often wrong. The potential gives the forces and stresses. Our own scripts relax the crystal and take its compliance and force constants by finite differences, phonopy interpolates those, and the scripts sum over the modes.", "caveats": ["This first-order formula was chosen here over the full quasi-harmonic one because it matched measured expansions better, and this crystal may have been among those compared."]}, "structure": {"cell": {"a": 9.593, "b": 8.714, "c": 5.28, "beta": 107.68}, "sites": [["Na", "4e", 0, 0.2006, 0.25], ["Cr", "4e", 0, 0.5924, 0.25], ["Si", "8f", 0.2072, 0.0916, 0.7648], ["O", "8f", 0.114, 0.4201, 0.1375], ["O", "8f", 0.1393, 0.2589, 0.6944], ["O", "8f", 0.1467, 0.0097, 0.9899]], "relaxed_in": "r²SCAN+U (U = 1 eV on Cr)", "starting_structure": "a measured one from the Crystallography Open Database"}, "values": {"mean_linear_thermal_expansion_at_300_K_by_a_learned_potential_in_10⁻⁶/K": 7.0, "mean_linear_thermal_expansion_from_300_to_1000_K_by_a_learned_potential_in_10⁻⁶/K": 8.6, "mean_Grüneisen_parameter_at_300_K_by_a_learned_potential": 0.93, "thermal_pressure_coefficient_at_300_K_by_a_learned_potential_in_MPa/K": 2.35, "Reuss_bulk_modulus_at_300_K_by_a_learned_potential_in_GPa": "112.0 (and 114.7 at 0 K without vibrations)", "heat_capacity_at_constant_pressure_at_300_K_by_a_learned_potential_in_J/(K·mol_of_atoms)": 17.0, "thermal_expansion_along_a_at_300_K_by_a_learned_potential_in_10⁻⁶/K": null, "thermal_expansion_along_b_at_300_K_by_a_learned_potential_in_10⁻⁶/K": null, "thermal_expansion_along_c_at_300_K_by_a_learned_potential_in_10⁻⁶/K": null}, "notes_on_the_results": {"notes": ["Thermal expansion, quasi-harmonic to first order, in the learned potential PET-OMat, which learned PBE. The potential itself relaxed the crystal, to 10.99 Å³ per atom, and every value here is for that structure, which DFT didn't relax. The phonons are on a dense mesh, with the crystal pulled and pushed a little. This tool gives the axes only where the symmetry is clearly orthorhombic or higher. It leaves out electrons, spins, defects, melting and other changes of phase, and any anharmonicity beyond the modes' shift with strain. PET-OMat learned the oxides and fluorides of Cr with a Hubbard U. PET-OMat takes no spins as input, and learned mostly from parallel ones.", "At 300 K the mean linear coefficient is 7.0 × 10⁻⁶/K. The mean coefficient is 2.7 at 100 K, 5.5 at 200 K, 7.8 at 400 K, 8.4 at 500 K, 8.9 at 700 K, 9.3 at 1000 K and 9.4 at 1300 K, and averages 8.6 from 300 to 1000 K. The modes and the stiffness are kept as at 0 K, so a real crystal's coefficient usually rises further when hot.", "At 300 K the coefficient is the mean Grüneisen parameter, 0.93, times the heat capacity, 2.54 J/(K cm³), over three times the bulk modulus, 112.8 GPa by Reuss's bound, all at the volume that zero-point motion gives at 0 K. The first two multiply to the thermal pressure coefficient, by which the pressure rises at fixed volume: 2.35 MPa/K.", "The lowest third of the modes, at 191 cm⁻¹ on average and with 44% of their kinetic energy on O, have a Grüneisen parameter of 1.05, and add 3.6 × 10⁻⁶/K to the mean coefficient. For the middle third (381 cm⁻¹, 70% on O) those are 0.89 and 2.5, and for the highest (804 cm⁻¹, 66% on O) 0.69 and 0.9.", "Zero-point motion changes the static crystal's volume by +0.87%, and warming to 300 K by a further +0.34%. That takes the bulk modulus from the static crystal's 114.7 GPa to 112.0. The heat capacity at 300 K is 16.9 J/(K·mol of atoms) at constant volume, and 17.0 at constant pressure."]}, "run_times": {"this_calculation": ["The learned potential PET-OMat, relaxation (20 atoms): 10 s on 4 vCPUs (AMD EPYC).", "The learned potential PET-OMat, relaxation, and quasi-harmonic phonons in supercells (20-atom unit cell): 75 s on 4 vCPUs (AMD EPYC).", "Together these used 5.7 vCPU-minutes."]}}